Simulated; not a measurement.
{"formula": "MgV2Pd8", "space_group": "C2/m", "property": "orbital make-up of the electronic states", "method": {"name": "r²SCAN, with Löwdin's projections of the states", "program": "our DFT code", "known_error": "In our tests on 61 crystals, our DFT code and VASP agreed within 0.05 eV on a centre and 1 point on a share nine times in ten, but another choice of orbitals often changes a share by 10 to 60% of itself, and typically moves a centre by 0.1 eV, or by 0.3 for an early metal's d and 0.7 for a metal's p."}, "notes": ["Our DFT code projects the states on free atoms' orbitals, made orthogonal by Löwdin's method, and our own script averages over energy, so counts and shares are approximate.", "A shell's centre is the mean energy of the middle 80% of its filled states, over all its element's atoms, and its marks are the means around their 10% and 90% points. Its count includes its share of the bonds, so a formally empty shell has one too.", "Energies are from the Fermi level, and states are counted down to −12 eV, or −17 for V 3d. A shell may have gaps between its marks, so its centre is a mean and needn't be a level. Weight in a distant band can pull a mark far out, and the centre too.", "Densities of states are of both spins, and are converged to about 5%, except beside narrow peaks and in dips. Those at the Fermi level are averaged over about 0.1 eV, so beside a steep edge they take in its tail.", "The rest of the states lies in shells that aren't named, such as most elements' outer s, or in no orbital, as between the atoms. Most metals' empty p shells aren't projected on, so their neighbours' counts and shares take in part of that weight.", "The remaining notes are on the crystal's structure and ground state.", "A non-collinear magnetic order, of which none was calculated, may be lower.", "r²SCAN can give a metal moments that are too large, or that the real one lacks, and can choose the wrong order."], "values": {"filled_shells": {"V 3d": {"electrons_per_atom": 3.7, "centre_eV": -1.91, "lower_mark_eV": -4.6, "upper_mark_eV": -0.2}, "Pd 4d": {"electrons_per_atom": 9.3, "centre_eV": -3.02, "lower_mark_eV": -4.8, "upper_mark_eV": -1.1}}, "states_at_the_fermi_level_per_eV_per_atom": 0.76, "mean_states_per_eV_per_atom_in_ranges_from_the_fermi_level": {"−1.5 to 0 eV": 1.06, "−0.3 to 0 eV": 0.82, "0 to 0.3 eV": 0.74, "0 to 1.5 eV": 0.66}, "shares_at_the_fermi_level_percent": {"V 3d": 45, "Pd 4d": 40, "the rest": 15}, "states_at_the_fermi_level_per_eV_per_atom_of_its_element": {"V 3d": 1.89, "Pd 4d": 0.41}}, "structure": {"cell": {"a": 13.942, "b": 3.939, "c": 6.181, "beta": 105.68}, "sites": [["Mg", "2a", 0, 0, 0], ["V", "4i", 0.2744, 0, 0.3512], ["Pd", "4i", 0.0991, 0, 0.4626], ["Pd", "4i", 0.1815, 0, 0.9182], ["Pd", "4i", 0.356, 0, 0.801], ["Pd", "4i", 0.4542, 0, 0.2744]], "relaxed_in": "r²SCAN", "starting_structure": "a calculated one from the Alexandria database"}, "ground_state": {"method": "r²SCAN", "program": "our DFT code", "energy_above_hull_meV_per_atom": 40, "magnetic_order": "antiferromagnetic"}, "notes_on_the_results": {"notes": ["Within 1.5 eV of the Fermi level the density of states, per eV and atom and averaged over about 0.1 eV, is highest (1.44) at the lower end of that range. Within 1.5 eV of the Fermi level it is lowest (0.53) at +0.75 eV."]}, "run_times": {"this_property": ["Our DFT code, r²SCAN single point with density of states (22 atoms, 6×6×6 k-mesh, 1,100-point k-mesh for the density of states, spin-polarised): 5.7 min on 16 vCPUs (AMD EPYC)."]}}